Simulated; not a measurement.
{"formula": "NaCaHoBr6", "space_group": "P-31c", "property": "refractive index and optical absorption", "method": {"name": "r²SCAN+rVV10 by independent particles, moved to HSE06's gap, without excitons, local fields, phonons or spin–orbit coupling", "program": "our DFT code", "known_error": "We have no test with 4f electrons held in the core, and in our tests on 54 other crystals with direct gaps over 1.2 eV, it missed the refractive index measured below the gap by 3% on average."}, "notes": ["The 4f electrons of Ho are held in the core, so every transition from or to them is missing, and the real crystal can absorb light below these onsets.", "The onsets rest on HSE06's gap, which is too narrow in such halides, and leave out excitons, which lower a real edge and so take back part of that error. In our tests on five, that gap lay from 1.5 eV under the measured edge of absorption to 0.3 above it.", "The remaining notes are on the crystal's structure and ground state.", "Ho is calculated as trivalent, with its 4f electrons held in the core, so their moment and levels are left out. Its PAW file is pslibrary's, regenerated with an added f projector that was set by agreement with VASP.", "The gap in r²SCAN+rVV10 is usually too narrow, but the 4f levels that are left out, above all Pr's and Tb's, can really lie inside a wide gap, and make the real one narrower still."], "values": {"refractive_index_at_long_wavelengths": 1.79, "electronic_permittivity": 3.22, "refractive_index_at_589_nm": 1.83, "refractive_index_at_589_nm_by_polarisation": {"across c": 1.84, "along c": 1.82}, "birefringence_at_long_wavelengths": 0.015, "birefringence_at_589_nm": 0.016, "abbe_number": 32, "onset_of_direct_absorption_at_1_per_μm_eV": 5.62, "onset_above_band_gap_eV": 0.25, "onset_of_direct_absorption_at_10_per_μm_eV": 5.79, "direct_absorption_at_589_nm_per_μm": 0, "efficiency_of_an_ideal_solar_cell_0.5_μm_thick_by_direct_absorption_percent": 0.0}, "structure": {"cell": {"a": 7.165, "c": 12.794}, "sites": [["Na", "2b", 0, 0, 0], ["Ca", "2c", "1/3", "2/3", 0.25], ["Ho", "2d", "2/3", "1/3", 0.25], ["Br", "12i", 0.0109, 0.3537, 0.6259]], "relaxed_in": "r²SCAN+rVV10", "starting_structure": "a calculated one from the Alexandria database"}, "ground_state": {"method": "r²SCAN+rVV10", "program": "our DFT code", "energy_above_hull_meV_per_atom": 0, "magnetic_order_without_4f_moments": "none"}, "notes_on_the_results": {"notes": ["Every transition is moved up by 0.76 eV, which makes the least direct gap 5.50 eV, as in HSE06. The band gap in HSE06 is 5.37 eV, and without phonons nothing is absorbed between the two.", "The transition across r²SCAN+rVV10's least direct gap, at M, is forbidden or nearly so: its Kane energy 2|p|²/m is under 0.01 eV. The first transition at that point whose mean Kane energy is 1 eV or more lies 0.67 eV higher.", "The polarisations' onsets lie close together: their spread, from where one reaches 1 per μm to where all do, is 0.03 eV.", "Up to 13 eV, the mean ε₂, smoothed by 0.1 eV, has peaks of 4.8 at 6.4 eV and 5.3 at 8.7 eV."]}, "run_times": {"this_property": ["Our DFT code, HSE06 single point with band energies (18 atoms, 12 k-points, bands at 3 k-points): 2.6 min on 16 vCPUs (Intel Xeon).", "Our DFT code, r²SCAN+rVV10 single point with independent-particle optics (18 atoms, 48 k-points, 191 bands, k·p interpolation between the k-points): 1.9 min on 4 vCPUs (Intel Xeon).", "Our DFT code, r²SCAN+rVV10 single point with independent-particle optics (18 atoms, 48 k-points, 1 k-point for the optics, 74 empty bands): 61 s on 4 vCPUs (Intel Xeon).", "Together these used 54 vCPU-minutes."]}}